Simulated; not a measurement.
{"formula": "MgNiP2O7", "space_group": "C2", "property": "piezoelectric response", "method": {"name": "PBEsol+U (U = 6.2 eV on Ni), from the Berry phases and stresses of strained cells, the Born charges and the vibrations at Γ, at 0 K, in its magnetic order", "program": "dft", "known_error": "In our tests of r²SCAN on three crystals like wurtzite, d₃₃ was 2 to 20% from the measured one, and a soft crystal's coefficients, or those whose electrons' and atoms' parts largely cancel, can be much further off; none of those tests was in PBEsol+U."}, "notes": ["The coefficients are the independent ones of one domain, in Voigt's notation, with x along a and y in the plane of a and b. e is for a held strain, and d for a free crystal.", "The remaining notes are on the crystal's structure and ground state.", "In our tests on oxides of divalent Mn or Ni, the gap in r²SCAN with a U was mostly too narrow, by up to 1.8 eV.", "r²SCAN+U can choose the wrong magnetic order, or give one to a crystal that really has none."], "values": {"largest_longitudinal_e_C_per_m2": 0.27, "largest_longitudinal_d_pC_per_N": 3.5, "largest_shear_d_pC_per_N": 9.5, "size_of_hydrostatic_d_pC_per_N": 0.6, "largest_longitudinal_g_mV_m_per_N": 41.3, "largest_thickness_coupling_k2_percent": 0.4, "largest_shear_thickness_coupling_k2_percent": 3.4, "largest_clamped_film_e31f_C_per_m2": 0.68, "largest_harvesting_figure_GPa": 4.3, "e_C_per_m2": {"e14": -0.26, "e16": -0.36, "e21": 0.17, "e22": -0.06, "e23": 0.13, "e25": -0.06, "e34": 0.29, "e36": 0.16}, "d_pC_per_N": {"d14": -2.4, "d16": -9.3, "d21": 0.7, "d22": -0.9, "d23": 0.8, "d25": -0.8, "d34": 2.8, "d36": 4.2}, "elastic_constants_GPa": {"C11": 229, "C12": 66.1, "C13": 94.2, "C22": 216, "C23": 118, "C33": 224, "C44": 100, "C55": 71.0, "C66": 37.9, "C15": 11.4, "C25": 17.8, "C35": 12.1, "C46": 1.4}}, "structure": {"cell": {"a": 6.447, "b": 8.27, "c": 4.492, "beta": 103.3}, "sites": [["Mg", "2a", 0, 0, 0], ["Ni", "2a", 0, 0.3738, 0], ["P", "4c", 0.2197, 0.692, 0.4071], ["O", "2b", 0, 0.709, 0.5], ["O", "4c", 0.12, 0.1868, 0.2853], ["O", "4c", 0.2217, 0.5372, 0.2256], ["O", "4c", 0.2332, 0.8433, 0.2179]], "relaxed_in": "r²SCAN+U (U = 2.4 eV on Ni)", "starting_structure": "a calculated one from the Materials Project"}, "ground_state": {"method": "r²SCAN+U", "program": "dft", "energy_above_hull_meV_per_atom": 7, "magnetic_order": "antiferromagnetic"}, "notes_on_the_results": {"notes": ["Perturbation theory here doesn't take r²SCAN+U with spin, so the crystal was relaxed again in PBEsol+U, with a U of 6.2 eV on Ni. These results are for that crystal, and the structure that is given is the one from which it began. The new cell is 0.3% larger, and its gap on the k-mesh is 4.19 eV. Part of any difference from a crystal whose values are in another functional is then the functional's.", "The longitudinal e is largest in size along (x, y, z) = (−0.10, 0.55, 0.83), at +0.27 C/m². Of that, +0.04 comes from the electrons with the atoms held, and +0.23 from the atoms' shifts, to which the vibration at 1011 cm⁻¹ (78% O and 22% P, by kinetic energy) gives +0.14.", "A plate's most nearly longitudinal thickness vibration has a coupling k² of up to 0.4%, with the plate's normal along (x, y, z) = (−0.09, 0.52, 0.85). Along it, the static permittivity with the cell held is 8.6, and the stiffness against stretching is 256 GPa. A shear thickness vibration's k² is up to 3.4%, with the normal along (x, y, z) = (1.00, 0.00, 0.09).", "In a film that its substrate holds in the plane, the transverse coefficient e₃₁,f, which is the charge on its faces for a stretch in the plane, is up to 0.68 C/m² in size, with the film's normal along (x, y, z) = (−0.91, 0.29, 0.29). The harvesting figure e₃₁,f²/ε is up to 4.3 GPa, with the normal along (x, y, z) = (−0.91, 0.33, 0.25), where the film's relative permittivity is 11.9.", "In size, the largest longitudinal d is 3.5 pC/N, along (x, y, z) = (0.79, 0.61, −0.03). The largest voltage coefficient g of a plate with electrodes on its faces, which is d over the free crystal's permittivity, both along its normal, is 41.3 mV m/N, along (x, y, z) = (0.73, 0.68, 0.07). The largest shear coefficient of any cut is 9.5 pC/N in size, with the field along (x, y, z) = (−0.65, 0.00, 0.76), and the shear in the plane normal to the field. The hydrostatic coefficient, which is the polarisation that an equal pressure on all sides gives, is 0.6 pC/N in size. For a field along the polar axis, in whichever sense gives the larger result, the least of the three principal strain coefficients is −0.9 pC/N."]}, "run_times": {"this_property": ["PBEsol+U single point (22 atoms, 45 k-points, spin-polarised): 20 s on 4 vCPUs (AMD EPYC).", "PBEsol+U single point (22 atoms, 192 k-points, spin-polarised): 58 s on 16 vCPUs (Intel Xeon).", "PBEsol+U relaxation (22 atoms, 45 k-points, spin-polarised, 10 steps): 38 s on 16 vCPUs (AMD EPYC).", "PBEsol+U single point with band energies, 2 runs (22 atoms, 192 k-points, spin-polarised): 34 s (bands at 28 k-points) and 72 s (bands at 90 k-points) on 16 vCPUs (AMD EPYC).", "PBEsol+U DFPT Γ-point phonons, permittivity and Born charges with their ground state (22 atoms, 45 k-points, spin-polarised): 34 min on 16 vCPUs (AMD EPYC).", "PBEsol+U single point with Berry-phase polarisation, 5 runs (22 atoms, 75 k-points, spin-polarised): 1.9 to 2.0 min each on 4 vCPUs (AMD EPYC), summing to 9.9 min.", "PBEsol+U single point with Berry-phase polarisation, 4 runs (22 atoms, 75 k-points, spin-polarised): 49 to 56 s each on 16 vCPUs (AMD EPYC), summing to 3.5 min.", "Together these used 12 vCPU-hours."]}}